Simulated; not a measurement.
{"formula": "La3RhAl3Si2", "space_group": "P-62m", "property": "optical response and colour of a metal", "method": {"name": "r²SCAN", "program": "dft", "known_error": "In our tests on 21 metals, its reflectance near 633 nm missed the measured one by 4 percentage points in the median, but by 19 to 28 in copper, TiN and AuAl₂, and in an earlier test by 38 in VN."}, "notes": ["The spectrum is that of independent particles, without local fields or spin–orbit coupling. The free electrons' damping isn't calculated, but taken as 0.1 eV. The transitions between bands are smeared by 0.1 eV, and their lifetimes, which would smooth peaks and dips, are left out.", "A reflectance is a flat surface's at normal incidence, and the colour is that of its mirror reflection in daylight. They and ε are means over polarisations. The film is free-standing and has that mean ε, and the sunlight is AM1.5G. The sphere is far smaller than the wavelength, and a value for a range is a mean over photon energy. The dip is the lowest clear local minimum from 390 to 750 nm, and its place is only rough.", "r²SCAN misplaces the f levels of La, so the transitions from or to them are unreliable.", "The lowest plasmon is taken as the first energy at which ε₁ rises through zero with an ε₂ under 2, or under 5 if that zero is sharp. The strongest peak of energy loss can lie far higher. Over 8 eV ε₁ often grazes zero, so the plasmon can be many eV wide, and another zero could have counted. Its energy hasn't been tested against measurement."], "values": {"unscreened_plasma_energy_of_free_electrons_eV": 2.56, "least_unscreened_plasma_energy_over_polarisations_eV": 2.31, "polarisation_of_plasmon_and_onset": "along c", "lowest_plasmon_eV": 13.93, "interband_onset_eV": null, "reflectance_percent": {"450 nm": 51, "550 nm": 54, "633 nm": 53, "650 nm": 53}, "permittivity_at_633_nm": {"ε1": 9.3, "ε2": 26}, "dip_in_reflectance": {"wavelength_nm": 430, "reflectance_percent": 50}, "interband_ε2": {"0.5 eV": 7.6, "0.75 eV": 19, "1 eV": 21, "1.25 eV": 19, "1.5 eV": 26, "2 eV": 25, "3 eV": 19, "5 eV": 8.0}, "colour_CIELAB": {"L*": 78, "a*": -2, "b*": 2, "C*": 2}, "sunlight_absorbed_by_an_opaque_piece_percent": 48, "daylight_through_a_10_nm_film_percent": 18, "width_of_hyperbolic_range_eV": 0.0, "absorption_of_a_small_sphere_in_water_um2_per_um3": {"400 to 700 nm": 11, "700 to 1350 nm": 3.6}, "mean_interband_ε2_from_800_to_2500_nm": 20}, "structure": {"cell": {"a": 7.217, "c": 4.415}, "sites": [["La", "3f", 0.412, 0, 0], ["Rh", "1a", 0, 0, 0], ["Al", "3g", 0.7772, 0, 0.5], ["Si", "2d", "1/3", "2/3", 0.5]], "relaxed_in": "r²SCAN", "starting_structure": "a calculated one from the Alexandria database"}, "ground_state": {"method": "r²SCAN", "program": "dft", "energy_above_hull_meV_per_atom": 51, "magnetic_order": "none"}, "notes_on_the_results": {"notes": ["The free electrons' plasma energy is 2.56 eV (2.3 across c and 3.0 along c). The plasmon is given for light polarised along c, where the crystal conducts best. That polarisation's ε₁ first rises through zero at 0.52 eV, but with an ε₂ of 7.8 that is too damped to count as a plasmon. The lowest zero that is sharp, or has little loss, is the plasmon at 13.93 eV.", "Up to 8 eV, the mean ε₂ of the transitions between bands has a local peak of 26 at 2.0 eV. For light polarised along c, the ε₂ of the transitions between bands is already over 1 at 0.3 eV, the lowest energy that is looked at, so no onset is given. A clear window, in which it stays under 1 just above the plasmon, is looked for only where the plasmon lies under 5 eV.", "At 633 nm, by axis, ε is 10 + 31i across c and 7.1 + 16i along c. Depending on the polarisation, it reflects 57% across c and 45% along c, a contrast of 12 points.", "The absorption of a small sphere of it in water has no strong, clear peak between 0.5 and 5 eV, but rises to 62 μm² per μm³ by 5 eV. The sphere's plasmon needs ε₁ near −3.5 and a small ε₂.", "From 2.39 eV to 2.80 eV, ε₁ is negative for one polarisation and positive for another, and that is the widest of several such stretches. But to count as hyperbolic it has to be larger in size than ε₂ in both, and no such range is 0.05 eV wide. Within that stretch it comes nearest at 2.72 eV, where ε is −0.62 + 19i across c and 6.2 + 19i along c."]}, "run_times": {"this_property": ["r²SCAN single point with independent-particle optics (9 atoms, 360 k-points, 133 bands, k·p interpolation between the k-points): 64 s on 4 vCPUs (AMD EPYC)."]}}